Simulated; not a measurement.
{"formula": "RhSi", "space_group": "P2_1/c", "property": "relaxed structure and ground state", "method": {"name": "PBE0", "program": "dft", "in_general": "The crystal is relaxed with density functional theory in a plane-wave PAW code, using PBE0, a hybrid functional with a quarter of exact exchange, with spin. DFT starts from a learned potential's guess (PET-MAD or PET-OMat) where that lies near the starting structure, and from the starting structure too where the guess goes far. A few collinear magnetic orders are tried wherever a moment survives, and the relaxation keeps the starting symmetry unless such an order lowers it. All this is at 0 K, for perfectly ordered crystals, without zero-point energy, spin–orbit coupling, a Hubbard U or long-range dispersion forces. Here r²SCAN relaxes each crystal first and searches its magnetic orders. PBE0 then relaxes it again on a coarser k-mesh, and its energy is corrected to the usual mesh by the change that r²SCAN shows between the two. In HSE06, where we tested it, that leaves an error of about 2 meV per atom in an insulator, and up to 20 in a metal. Where both functionals give a crystal no moments and a gap of over 0.15 eV, and r²SCAN shows that the coarser mesh displaces its structure, that is corrected in the same way."}, "caution": "Some of these results are doubtful; see the notes after them.", "structure": {"cell": {"a": 4.571, "b": 4.541, "c": 5.521, "beta": 115.5}, "sites": [["Rh", "4e", 0.2008, 0.1441, 0.3833], ["Si", "4e", 0.2901, 0.6466, 0.5617]], "relaxed_in": "PBE0", "starting_structure": "a measured one from the Crystallography Open Database", "before_relaxation": {"space_group": "P2_1/c", "cell": {"a": 4.588, "b": 4.568, "c": 5.535, "beta": 115.92}, "sites": [["Rh", "4e", 0.1994, 0.1499, 0.3994], ["Si", "4e", 0.303, 0.638, 0.606]]}}, "values": {"volume_Å3_per_atom": 12.93, "density_g_per_cm3": 8.41, "formation_energy_eV_per_atom": -1.068, "band_gap_eV": 0.29, "least_direct_gap_eV": 1.43, "magnetic_order": "none"}, "measured": ["Measured at an unlisted temperature: a = 4.588 Å, b = 4.568 Å, c = 5.535 Å and β = 115.92° (Schellenberg et al., Journal of the Less-Common Metals 109, 261, 1985; COD 1540903). The relaxed volume is 0.9% smaller. In the measured cell, the relaxed fractional coordinates put every atom within 0.23 Å of its measured place."], "notes_on_the_results": {"notes": ["Relaxed RhSi: space group P2_1/c, 8 atoms in the primitive cell, 12.93 Å³ per atom, 8.41 g/cm³", "Neighbours: Rh has 7 Si (6 at 2.38 to 2.57 and 1 at 2.94 Å) and 6 Rh at 2.80 to 2.96 Å. Si has 7 Rh (6 at 2.38 to 2.57 and 1 at 2.94 Å) and 4 Si (1 at 2.65, 1 at 2.78 and 2 at 2.92 Å).", "DFT ends in this structure both from the starting structure and from a learned potential's guess. Those two relaxations were in r²SCAN, from whose result PBE0 went on.", "Formation energy: −1.068 eV per atom, from fcc Rh (space group Fm-3m) and Si (space group Fd-3m).", "Magnetism: no moments. No lower state with moments came from a search in r²SCAN, or from a start with high spins in PBE0.", "r²SCAN had relaxed the crystal to 13.19 Å³ per atom.", "Band gap (PBE0): 0.29 eV, indirect, from a point near k = (0.22, 0, −0.58) to a point near k = (0.18, 0, −0.07). The least direct gap is 1.43 eV, at a point near k = (0.33, 0, 0.11). Here k is in the reciprocal axes of the conventional cell. On this structure r²SCAN has no gap. PBE0 is meant for wide gaps. In our tests, those that it put under 5 eV were 0.5 eV too wide on average, though ZnO's and AgCl's were a little too narrow."], "on_the_method": {"caveats": ["Here k is in the reciprocal axes of the conventional cell. On this structure r²SCAN has no gap. PBE0 is meant for wide gaps. In our tests, those that it put under 5 eV were 0.5 eV too wide on average, though ZnO's and AgCl's were a little too narrow."]}}, "run_times": {"this_calculation": ["r²SCAN single point, 6 runs (8 atoms): from 6 s (126 k-points) to 17 s (336 k-points, spin-polarised, light settings) on 4 vCPUs (AMD EPYC), summing to 63 s.", "r²SCAN single point, 2 runs (8 atoms, 864 k-points): 6 to 8 s each on 16 vCPUs (AMD EPYC).", "r²SCAN relaxation (8 atoms, 350 k-points, 6 steps): 9 s on 16 vCPUs (AMD EPYC).", "r²SCAN relaxation (8 atoms, 150 k-points, 6 steps): 14 s on 4 vCPUs (AMD EPYC).", "PBE0 single point, 3 runs (8 atoms): from 19 s (160 k-points) to 27 s (126 k-points, spin-polarised) on 16 vCPUs, summing to 68 s.", "PBE0 single point (8 atoms, 126 k-points, spin-polarised): 4.0 min on 16 vCPUs (Intel Xeon).", "PBE0 relaxation (8 atoms, 126 k-points, 6 steps): 43 s on 16 vCPUs (AMD EPYC).", "r²SCAN single point with band energies, 2 runs (8 atoms, 420 k-points): 6 s (bands at 574 k-points) and 27 s (bands at 2,029 k-points) on 16 vCPUs.", "r²SCAN single point with band energies (8 atoms, 420 k-points, bands at 26 k-points): 10 s on 4 vCPUs (AMD EPYC).", "PBE0 single point with band energies (8 atoms, 160 k-points, bands at 8 k-points): 28 s on 16 vCPUs (AMD EPYC).", "Together these used 2.0 vCPU-hours."]}}